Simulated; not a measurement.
{"series": "The ions of La(OH)X2, in the gas", "what_changes": "the ligand X", "about": "These values are gathered from the members' own records, and the series may have further members that aren't given here. A pair of members is compared in the methods that have both. The methods disagree on it if two put it in opposite orders, each by more than any stated margin, and it's otherwise too close to tell if one is within that margin. Signs are counted likewise. A percentage is null where the mean size is within the margin. Agreement between methods doesn't show that they're right.", "quantities": [{"quantity": "the vertical ionisation energy, in eV", "methods_and_checks": ["Single points in PySCF, in a triple-zeta basis with diffuse functions (quadruple zeta for CCSD(T)), on ωB97X-D3(BJ) structures, with a shared spin–orbit shift and, unless the value is vertical, zero-point energy. A member may never have been made. The check that follows covers only the members that are marked as within it. On 24 measured vertical ionisation energies of transition metals' compounds (d⁰ and d¹⁰ halides and oxides, metallocenes and two carbonyls), ωB97M-V is off by a mean of 0.22 eV (2.3%), which passes the limit of 5% that was set beforehand, as do its trends."], "members": [{"member": "LaH2(OH) (X = H)", "ωB97M-V": 8.67, "PBE0-D3(BJ)": 8.36, "r²SCAN-D4": 8.16, "B2GP-PLYP-D3(BJ)": 8.48, "CCSD(T)": 8.59}, {"member": "LaMe2(OH) (X = Me)", "ωB97M-V": 8.07, "PBE0-D3(BJ)": 7.75, "r²SCAN-D4": 7.52, "B2GP-PLYP-D3(BJ)": 7.89, "CCSD(T)": 8.05}, {"member": "LaEt2(OH) (X = Et)", "note": "LaEt2(OH) has 2 further La–C contacts at a bonding distance (2.91, 2.92 Å) and 2 further La–H contacts at a bonding distance (2.51 Å).", "ωB97M-V": 7.59, "PBE0-D3(BJ)": 7.29, "r²SCAN-D4": 7.08, "B2GP-PLYP-D3(BJ)": 7.49, "CCSD(T)": 7.57}, {"member": "LaI2(OH) (X = I)", "ωB97M-V": 9.26, "PBE0-D3(BJ)": 8.86, "r²SCAN-D4": 8.7, "B2GP-PLYP-D3(BJ)": 9.17, "CCSD(T)": 9.22}, {"member": "La(NMe2)2(OH) (X = NMe2, dimethylamido)", "ωB97M-V": 7.3, "PBE0-D3(BJ)": 6.88, "r²SCAN-D4": 6.62, "B2GP-PLYP-D3(BJ)": 7.29, "CCSD(T)": 7.34}, {"member": "La(NEtMe)2(OH) (X = NEtMe, ethylmethylamido)", "note": "La(NEtMe)2(OH) has 1 further La–C contact at a bonding distance (3.23 Å).", "ωB97M-V": 7.11, "PBE0-D3(BJ)": 6.76, "r²SCAN-D4": 6.51, "B2GP-PLYP-D3(BJ)": 7.11}, {"member": "La(OH)(OEt)2 (X = OEt, ethoxo)", "ωB97M-V": 9.12, "PBE0-D3(BJ)": 8.62, "r²SCAN-D4": 8.23, "B2GP-PLYP-D3(BJ)": 9.22, "CCSD(T)": 9.28}, {"member": "La(OH)(OiPr)2 (X = OiPr, isopropoxo)", "note": "In PBE0-D3(BJ), La(OH)(OiPr)2⁺ at the neutral's structure slid away from the electronic state that it started in.", "ωB97M-V": 9.01, "PBE0-D3(BJ)": 8.55, "r²SCAN-D4": 8.16, "B2GP-PLYP-D3(BJ)": 9.12}], "agreement": {"margin": 0.05, "all methods": {"on_each_member's_sign": {"agree": 8, "disagree": 0}, "on_each_pair's_order": {"agree": 25, "disagree": 1, "too_close_to_tell": 2}}, "PBE0-D3(BJ) against ωB97M-V": {"on_each_member's_sign": {"agree": 8, "disagree": 0}, "on_each_pair's_order": {"agree": 28, "disagree": 0}, "mean_difference": -0.383, "mean_absolute_difference_as_percent_of_the_mean_size": 4.6, "mean_absolute_difference_in_changes_between_members_as_percent_of_their_mean_size": 8.6}, "r²SCAN-D4 against ωB97M-V": {"on_each_member's_sign": {"agree": 8, "disagree": 0}, "on_each_pair's_order": {"agree": 27, "disagree": 0, "too_close_to_tell": 1}, "mean_difference": -0.644, "mean_absolute_difference_as_percent_of_the_mean_size": 7.8, "mean_absolute_difference_in_changes_between_members_as_percent_of_their_mean_size": 16.5}, "B2GP-PLYP-D3(BJ) against ωB97M-V": {"on_each_member's_sign": {"agree": 8, "disagree": 0}, "on_each_pair's_order": {"agree": 26, "disagree": 0, "too_close_to_tell": 2}, "mean_difference": -0.045, "mean_absolute_difference_as_percent_of_the_mean_size": 1.2, "mean_absolute_difference_in_changes_between_members_as_percent_of_their_mean_size": 13.4}, "CCSD(T) against ωB97M-V": {"on_each_member's_sign": {"agree": 6, "disagree": 0}, "on_each_pair's_order": {"agree": 14, "disagree": 1}, "mean_difference": 0.00667, "mean_absolute_difference_as_percent_of_the_mean_size": 0.7, "mean_absolute_difference_in_changes_between_members_as_percent_of_their_mean_size": 9.6}}}, {"quantity": "the adiabatic ionisation energy, in eV", "methods_and_checks": ["Single points in PySCF, in a triple-zeta basis with diffuse functions (quadruple zeta for CCSD(T)), on ωB97X-D3(BJ) structures, with a shared spin–orbit shift and, unless the value is vertical, zero-point energy. A member may never have been made. Each ion has the lowest form that any start reached. Other isomers weren't searched for, and may lie lower. The check that follows covers only the members that are marked as within it. On 23 measured adiabatic ionisation energies of transition metals' compounds (small oxides, carbonyls, Cp compounds and three monofluorides), ωB97M-V is off by a mean of 0.22 eV (2.9%), which passes the limit of 5% that was set beforehand, as do its trends."], "members": [{"member": "LaH2(OH) (X = H)", "note": "LaH2(OH)⁺ has 1 new H–H contact at a bonding distance (0.77 Å). So this value isn't comparable with an intact ion's.", "ωB97M-V": 6.24, "PBE0-D3(BJ)": 6.11, "r²SCAN-D4": 6.04, "B2GP-PLYP-D3(BJ)": 6.09, "CCSD(T)": 6.18}, {"member": "LaMe2(OH) (X = Me)", "ωB97M-V": 7.15, "PBE0-D3(BJ)": 7.06, "r²SCAN-D4": 6.91, "B2GP-PLYP-D3(BJ)": 7.07, "CCSD(T)": 7.13}, {"member": "LaEt2(OH) (X = Et)", "note": "LaEt2(OH) has 2 further La–C contacts at a bonding distance (2.91, 2.92 Å) and 2 further La–H contacts at a bonding distance (2.51 Å).", "ωB97M-V": 6.57, "PBE0-D3(BJ)": 6.46, "r²SCAN-D4": 6.33, "B2GP-PLYP-D3(BJ)": 6.51, "CCSD(T)": 6.58}, {"member": "LaI2(OH) (X = I)", "note": "LaI2(OH)⁺ has 1 new I–I contact at a bonding distance (3.16 Å). So this value isn't comparable with an intact ion's.", "ωB97M-V": 8.3, "PBE0-D3(BJ)": 8.15, "r²SCAN-D4": 8.14, "B2GP-PLYP-D3(BJ)": 8.24, "CCSD(T)": 8.36}, {"member": "La(NMe2)2(OH) (X = NMe2, dimethylamido)", "ωB97M-V": 6.56, "PBE0-D3(BJ)": 6.4, "r²SCAN-D4": 6.25, "B2GP-PLYP-D3(BJ)": 6.54, "CCSD(T)": 6.61}, {"member": "La(NEtMe)2(OH) (X = NEtMe, ethylmethylamido)", "note": "La(NEtMe)2(OH) has 1 further La–C contact at a bonding distance (3.23 Å).", "ωB97M-V": 6.4, "PBE0-D3(BJ)": 6.29, "r²SCAN-D4": 6.22, "B2GP-PLYP-D3(BJ)": 6.4}, {"member": "La(OH)(OEt)2 (X = OEt, ethoxo)", "ωB97M-V": 8.18, "PBE0-D3(BJ)": 8.03, "r²SCAN-D4": 7.92, "B2GP-PLYP-D3(BJ)": 8.27, "CCSD(T)": 8.34}, {"member": "La(OH)(OiPr)2 (X = OiPr, isopropoxo)", "ωB97M-V": 8.14, "PBE0-D3(BJ)": 8.0, "r²SCAN-D4": 7.88, "B2GP-PLYP-D3(BJ)": 8.22}], "agreement": {"margin": 0.05, "all methods": {"on_each_member's_sign": {"agree": 8, "disagree": 0}, "on_each_pair's_order": {"agree": 23, "disagree": 0, "too_close_to_tell": 5}}, "PBE0-D3(BJ) against ωB97M-V": {"on_each_member's_sign": {"agree": 8, "disagree": 0}, "on_each_pair's_order": {"agree": 26, "disagree": 0, "too_close_to_tell": 2}, "mean_difference": -0.13, "mean_absolute_difference_as_percent_of_the_mean_size": 1.8, "mean_absolute_difference_in_changes_between_members_as_percent_of_their_mean_size": 2.9}, "r²SCAN-D4 against ωB97M-V": {"on_each_member's_sign": {"agree": 8, "disagree": 0}, "on_each_pair's_order": {"agree": 25, "disagree": 0, "too_close_to_tell": 3}, "mean_difference": -0.231, "mean_absolute_difference_as_percent_of_the_mean_size": 3.2, "mean_absolute_difference_in_changes_between_members_as_percent_of_their_mean_size": 5.7}, "B2GP-PLYP-D3(BJ) against ωB97M-V": {"on_each_member's_sign": {"agree": 8, "disagree": 0}, "on_each_pair's_order": {"agree": 24, "disagree": 0, "too_close_to_tell": 4}, "mean_difference": -0.025, "mean_absolute_difference_as_percent_of_the_mean_size": 0.9, "mean_absolute_difference_in_changes_between_members_as_percent_of_their_mean_size": 9.4}, "CCSD(T) against ωB97M-V": {"on_each_member's_sign": {"agree": 6, "disagree": 0}, "on_each_pair's_order": {"agree": 13, "disagree": 0, "too_close_to_tell": 2}, "mean_difference": 0.0333, "mean_absolute_difference_as_percent_of_the_mean_size": 0.8, "mean_absolute_difference_in_changes_between_members_as_percent_of_their_mean_size": 8.8}}}, {"quantity": "the adiabatic electron affinity, in eV", "methods_and_checks": ["Single points in PySCF, in a triple-zeta basis with diffuse functions (quadruple zeta for CCSD(T)), on ωB97X-D3(BJ) structures, with a shared spin–orbit shift and, unless the value is vertical, zero-point energy. A member may never have been made. Each ion has the lowest form that any start reached. Other isomers weren't searched for, and may lie lower. The check that follows covers only the members that are marked as within it. On 36 measured adiabatic electron affinities of transition metals' compounds (mostly oxides and carbonyls, with only two halides), ωB97M-V is off by a mean of 0.20 eV (9.8%), which passes the limit of 12% that was set beforehand, as do its trends."], "members": [{"member": "LaH2(OH) (X = H)", "ωB97M-V": 0.53, "PBE0-D3(BJ)": 0.68, "r²SCAN-D4": 0.7, "B2GP-PLYP-D3(BJ)": 0.65, "CCSD(T)": 0.69}, {"member": "LaMe2(OH) (X = Me)", "ωB97M-V": 0.48, "PBE0-D3(BJ)": 0.61, "r²SCAN-D4": 0.61, "B2GP-PLYP-D3(BJ)": 0.61, "CCSD(T)": 0.66}, {"member": "LaEt2(OH) (X = Et)", "note": "LaEt2(OH) has 2 further La–C contacts at a bonding distance (2.91, 2.92 Å) and 2 further La–H contacts at a bonding distance (2.51 Å).", "ωB97M-V": 0.21, "PBE0-D3(BJ)": 0.33, "r²SCAN-D4": 0.35, "B2GP-PLYP-D3(BJ)": 0.33, "CCSD(T)": 0.41}, {"member": "LaI2(OH) (X = I)", "ωB97M-V": 1.2, "PBE0-D3(BJ)": 1.29, "r²SCAN-D4": 1.34, "B2GP-PLYP-D3(BJ)": 1.28, "CCSD(T)": 1.34}, {"member": "La(NMe2)2(OH) (X = NMe2, dimethylamido)", "ωB97M-V": 0.25, "PBE0-D3(BJ)": 0.41, "r²SCAN-D4": 0.44, "B2GP-PLYP-D3(BJ)": 0.37, "CCSD(T)": 0.42}, {"member": "La(NEtMe)2(OH) (X = NEtMe, ethylmethylamido)", "note": "La(NEtMe)2(OH) has 1 further La–C contact at a bonding distance (3.23 Å).", "ωB97M-V": 0.26, "PBE0-D3(BJ)": 0.42, "r²SCAN-D4": 0.44, "B2GP-PLYP-D3(BJ)": 0.37}, {"member": "La(OH)(OEt)2 (X = OEt, ethoxo)", "ωB97M-V": 0.3, "PBE0-D3(BJ)": 0.45, "r²SCAN-D4": 0.46, "B2GP-PLYP-D3(BJ)": 0.41, "CCSD(T)": 0.45}, {"member": "La(OH)(OiPr)2 (X = OiPr, isopropoxo)", "ωB97M-V": 0.32, "PBE0-D3(BJ)": 0.47, "r²SCAN-D4": 0.48, "B2GP-PLYP-D3(BJ)": 0.43}], "agreement": {"margin": 0.05, "all methods": {"on_each_member's_sign": {"agree": 8, "disagree": 0}, "on_each_pair's_order": {"agree": 18, "disagree": 0, "too_close_to_tell": 10}}, "PBE0-D3(BJ) against ωB97M-V": {"on_each_member's_sign": {"agree": 8, "disagree": 0}, "on_each_pair's_order": {"agree": 20, "disagree": 0, "too_close_to_tell": 8}, "mean_difference": 0.139, "mean_absolute_difference_as_percent_of_the_mean_size": 31.3, "mean_absolute_difference_in_changes_between_members_as_percent_of_their_mean_size": 8.3}, "r²SCAN-D4 against ωB97M-V": {"on_each_member's_sign": {"agree": 8, "disagree": 0}, "on_each_pair's_order": {"agree": 19, "disagree": 0, "too_close_to_tell": 9}, "mean_difference": 0.159, "mean_absolute_difference_as_percent_of_the_mean_size": 35.8, "mean_absolute_difference_in_changes_between_members_as_percent_of_their_mean_size": 7.9}, "B2GP-PLYP-D3(BJ) against ωB97M-V": {"on_each_member's_sign": {"agree": 8, "disagree": 0}, "on_each_pair's_order": {"agree": 21, "disagree": 0, "too_close_to_tell": 7}, "mean_difference": 0.113, "mean_absolute_difference_as_percent_of_the_mean_size": 25.4, "mean_absolute_difference_in_changes_between_members_as_percent_of_their_mean_size": 4.9}, "CCSD(T) against ωB97M-V": {"on_each_member's_sign": {"agree": 6, "disagree": 0}, "on_each_pair's_order": {"agree": 11, "disagree": 0, "too_close_to_tell": 4}, "mean_difference": 0.167, "mean_absolute_difference_as_percent_of_the_mean_size": 33.7, "mean_absolute_difference_in_changes_between_members_as_percent_of_their_mean_size": 6.7}}}, {"quantity": "the peak of the total cross section for ionisation by electrons, in Å²", "methods_and_checks": ["The binary-encounter-Bethe (BEB) model, on PySCF's Hartree–Fock orbitals with its threshold moved to DFT's ionisation energy, or on G₀W₀'s levels from ωB97X-D3(BJ). Both have core potentials beyond Ne. On 1 measured peak cross section of a transition metal's compound, BEB on Hartree–Fock's levels is off by 0.30 Å² (2.0%), but that is too few to judge."], "members": [{"member": "LaH2(OH) (X = H)", "BEB on Hartree–Fock's levels": 8.76, "BEB on G₀W₀'s levels": 9.76}, {"member": "LaMe2(OH) (X = Me)", "BEB on Hartree–Fock's levels": 14.4, "BEB on G₀W₀'s levels": 16.2}, {"member": "LaEt2(OH) (X = Et)", "note": "LaEt2(OH) has 2 further La–C contacts at a bonding distance (2.91, 2.92 Å) and 2 further La–H contacts at a bonding distance (2.51 Å).", "BEB on Hartree–Fock's levels": 19.5, "BEB on G₀W₀'s levels": 21.8}, {"member": "LaI2(OH) (X = I)", "BEB on Hartree–Fock's levels": 17.5, "BEB on G₀W₀'s levels": 19.3}, {"member": "La(NMe2)2(OH) (X = NMe2, dimethylamido)", "BEB on Hartree–Fock's levels": 23.2, "BEB on G₀W₀'s levels": 26.6}, {"member": "La(NEtMe)2(OH) (X = NEtMe, ethylmethylamido)", "note": "La(NEtMe)2(OH) has 1 further La–C contact at a bonding distance (3.23 Å).", "BEB on Hartree–Fock's levels": 28.4, "BEB on G₀W₀'s levels": 32.7}, {"member": "La(OH)(OEt)2 (X = OEt, ethoxo)", "BEB on Hartree–Fock's levels": 21.7, "BEB on G₀W₀'s levels": 24.3}, {"member": "La(OH)(OiPr)2 (X = OiPr, isopropoxo)", "BEB on Hartree–Fock's levels": 26.9, "BEB on G₀W₀'s levels": 30.1}], "agreement": {"BEB on G₀W₀'s levels against BEB on Hartree–Fock's levels": {"on_each_member's_sign": {"agree": 8, "disagree": 0}, "on_each_pair's_order": {"agree": 28, "disagree": 0}, "mean_difference": 2.55, "mean_absolute_difference_as_percent_of_the_mean_size": 12.7, "mean_absolute_difference_in_changes_between_members_as_percent_of_their_mean_size": 16.2}}}, {"quantity": "the mean static electronic polarisability, in Å³", "methods_and_checks": ["ωB97M-V without its VV10 term, in PySCF, with all electrons in x2c-TZVPPall and diffuse functions. The polarisability is the electronic part alone, from the dipole in small static fields. The check that follows covers only the members that are marked as within it. On 16 measured polarisabilities (of hydrides, halides, three metallocenes and OsO4), ωB97M-V is off by a mean of 0.31 Å³ (3.6%), which passes the limit of 6% that was set beforehand, as do its trends."], "members": [{"member": "LaH2(OH) (X = H)", "ωB97M-V": 9.08}, {"member": "LaMe2(OH) (X = Me)", "ωB97M-V": 12.3}, {"member": "LaEt2(OH) (X = Et)", "note": "LaEt2(OH) has 2 further La–C contacts at a bonding distance (2.91, 2.92 Å) and 2 further La–H contacts at a bonding distance (2.51 Å).", "ωB97M-V": 15.8}, {"member": "LaI2(OH) (X = I)", "ωB97M-V": 18.3}, {"member": "La(NMe2)2(OH) (X = NMe2, dimethylamido)", "ωB97M-V": 18.6}, {"member": "La(NEtMe)2(OH) (X = NEtMe, ethylmethylamido)", "note": "La(NEtMe)2(OH) has 1 further La–C contact at a bonding distance (3.23 Å).", "ωB97M-V": 22.1}, {"member": "La(OH)(OEt)2 (X = OEt, ethoxo)", "ωB97M-V": 16.1}, {"member": "La(OH)(OiPr)2 (X = OiPr, isopropoxo)", "ωB97M-V": 19.8}]}]}